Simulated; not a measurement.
{"formula": "SrSnSiO5", "space_group": "C2/c", "property": "dielectric response", "method": {"name": "r²SCAN perturbation theory, at 0 K", "program": "dft", "known_error": "In our tests against measurements, in r²SCAN, electronic permittivities of main-group and closed-shell compounds were typically 4% too high (65 crystals), and static ones under 20 were 4% off (85, mostly measured at room temperature)."}, "notes": ["The indices and the reflectance, at normal incidence, hold well below the gap and above the vibrations, and the polarisability is by Clausius and Mossotti's relation. A single permittivity is a mean over directions, and the single index and the reflectance follow from the mean electronic permittivity. The principal indices are listed lowest first, and the birefringence is their spread.", "Tensors have x along a and y in the plane of a and b, and a Born tensor is that of the atom at its site's listed position, with a row for each direction of the field. An element's sites are numbered in the structure's order.", "The listed frequencies are harmonic, at Γ and transverse, with each degenerate set given once. Stability away from Γ wasn't calculated.", "The values leave out spin–orbit coupling.", "The remaining notes are on the crystal's structure and ground state.", "The gap in r²SCAN is typically 20 to 30% too narrow, by our tests."], "structure": {"cell": {"a": 6.823, "b": 9.149, "c": 7.228, "beta": 113.55}, "sites": [["Sr", "4e", 0, 0.3383, 0.25], ["Sn", "4a", 0, 0, 0], ["Si", "4e", 0, 0.686, 0.25], ["O", "4e", 0, 0.079, 0.25], ["O", "8f", 0.1, 0.2109, 0.6223], ["O", "8f", 0.1796, 0.4239, 0.9085]], "relaxed_in": "r²SCAN", "starting_structure": "a calculated one from the Alexandria database"}, "values": {"static_permittivity": 12.1, "electronic_permittivity": 3.22, "ionic_permittivity": 8.89, "refractive_index": 1.79, "principal_refractive_indices": [1.772, 1.792, 1.817], "birefringence": 0.046, "reflectance_below_the_gap": 0.081, "electronic_polarisability_Å3_per_formula_unit": 10.5, "static_permittivity_tensor": [[13.5, 0, -3.7], [0, 8.42, 0], [-3.7, 0, 14.4]], "electronic_permittivity_tensor": [[3.14, 0, 0], [0, 3.3, 0], [0, 0, 3.21]], "born_charges_e": [{"site": "Sr", "mean": 2.5, "tensor": [[2.47, 0, 0.08], [0, 2.8, 0], [0.09, 0, 2.23]]}, {"site": "Sn", "mean": 4.16, "tensor": [[4.05, 0.26, -0.13], [0.35, 4.12, -0.1], [0.13, 0.18, 4.3]]}, {"site": "Si", "mean": 3.26, "tensor": [[3.04, 0, 0.45], [0, 3.57, 0], [-0.23, 0, 3.16]]}, {"site": "O1", "mean": -1.94, "tensor": [[-1.53, 0, 0.57], [0, -1.92, 0], [0.44, 0, -2.37]]}, {"site": "O2", "mean": -1.98, "tensor": [[-1.85, 0.28, 0.17], [0.35, -2.26, -0.49], [0.27, -0.46, -1.85]]}, {"site": "O3", "mean": -2.0, "tensor": [[-2.17, -0.52, -0.65], [-0.41, -2.03, -0.33], [-0.48, -0.36, -1.82]]}], "infrared_active_frequencies_cm-1": [52, 140, 142, 178, 209, 216, 238, 251, 260, 278, 284, 312, 336, 412, 453, 476, 512, 538, 539, 810, 846, 849, 872, 883], "permittivity_that_each_adds": [3.38, 0.21, 0.02, 0.6, 0.0, 0.72, 0.91, 0.11, 0.06, 0.55, 0.85, 0.16, 0.04, 0.07, 0.12, 0.13, 0.09, 0.07, 0.07, 0.21, 0.05, 0.21, 0.09, 0.17], "other_optical_frequencies_cm-1": [51, 99, 150, 161, 218, 256, 276, 295, 308, 322, 363, 427, 487, 526, 532, 552, 740, 837, 854, 865, 941], "highest_polar_longitudinal_frequency_cm-1": 981}, "ground_state": {"method": "r²SCAN", "program": "dft", "energy_above_hull_meV_per_atom": 7, "magnetic_order": "none"}, "notes_on_the_results": {"notes": ["Of the 8.89 that the ions add to the mean permittivity, 3.38 comes from the vibration at 52 cm⁻¹ (kinetic energy 66% Sr and 24% Sn), 0.91 from that at 238 cm⁻¹ (59% O and 35% Sn) and 0.85 from that at 284 cm⁻¹ (43% Sn, 36% O and 18% Sr). The polar vibrations' mean frequency, weighted by what each adds and taken over inverse squares, is 82 cm⁻¹.", "The lowest optical vibration's kinetic energy is 94% Sr, and the highest one's 70% O and 30% Si.", "The structure's symmetry forbids piezoelectricity."]}, "run_times": {"this_property": ["r²SCAN DFPT Γ-point phonons, permittivity and Born charges with their ground state (16 atoms, 48 k-points, further k-points of its own for the field's response): 31 s on 16 vCPUs (AMD EPYC)."]}}